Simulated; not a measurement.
{"formula": "Bi2(SeO4)(TeO3)2", "space_group": "C2/c", "property": "relaxed structure and formation energy", "method": {"name": "r²SCAN", "program": "dft", "known_error": "On oxides and halides in our tests, it missed measured formation enthalpies by 0.07 eV per atom and volumes by 1% on average. Its competing phases and elements may have used one too. Put on one zero, their energies agreed within 0.13 meV per atom in nine of ten, but about one magnetic run in fifty ended in another state."}, "notes": ["A learned potential took the relaxation's first steps, and DFT finished it. No distortion of lower symmetry was looked for, except any that an order of spins or orbitals brings, so the crystal may be unstable against one.", "The values with spin–orbit coupling rest on a further run, with no atom moved. All the others leave it out. In our tests on four compounds of Pb, formation energies lay 0.12 eV per atom below measured enthalpies on average without the coupling, and 0.03 below with it.", "The hull is built from a list of measured and predicted phases of these elements, in the same method. Most of those were relaxed by a learned potential and then loosely by DFT, which in a few left the potential's cell as it was.", "Without spin–orbit coupling, which lowers free atoms of Tl, Pb, Bi and Po, the cohesive energy is too high.", "A label such as O1 counts that element's sites, in the structure's order.", "Our list of phases has no other structure of this formula, so none was compared.", "With spin–orbit coupling a gap in r²SCAN is usually too narrow, so it needn't be nearer the real one than the gap without."], "caution": "Some of these results are doubtful; see the notes after them.", "structure": {"cell": {"a": 16.073, "b": 7.671, "c": 8.178, "beta": 112.18}, "sites": [["Bi", "8f", 0.184, 0.1519, 0.1485], ["Te", "8f", 0.1165, 0.4293, 0.4641], ["Se", "4e", 0, 0.9019, 0.25], ["O", "8f", 0.0146, 0.2195, 0.9253], ["O", "8f", 0.0916, 0.0226, 0.309], ["O", "8f", 0.1302, 0.3753, 0.2495], ["O", "8f", 0.1954, 0.2711, 0.6201], ["O", "8f", 0.2012, 0.3857, 0.0039]], "relaxed_in": "r²SCAN", "before_relaxation": {"source": "a measured one from the Crystallography Open Database", "space_group": "C2/c", "cell": {"a": 15.894, "b": 7.484, "c": 8.099, "beta": 112.5}, "sites": [["Bi", "8f", 0.1837, 0.1502, 0.1533], ["Te", "8f", 0.1182, 0.4273, 0.4665], ["Se", "4e", 0, 0.895, 0.25], ["O", "8f", 0.0155, 0.231, 0.9285], ["O", "8f", 0.0914, 0.006, 0.3104], ["O", "8f", 0.1267, 0.373, 0.2568], ["O", "8f", 0.1927, 0.2636, 0.6171], ["O", "8f", 0.2035, 0.3923, 0.0139]]}}, "values": {"formation_energy_eV_per_atom": -1.117, "energy_above_hull_meV_per_atom": 21, "cohesive_energy_eV_per_atom": 3.79, "band_gap_eV": 3.98, "gap_is_direct": false, "least_direct_gap_eV": 4.03, "density_g_per_cm3": 6.49, "volume_Å3_per_atom": 15.56, "magnetic_order": "none", "formation_energy_with_spin_orbit_eV_per_atom": -1.042, "band_gap_with_spin_orbit_eV": 3.69, "least_direct_gap_with_spin_orbit_eV": 3.75, "dimensions_of_bonding": 3, "is_polar": false, "nearest_neighbours_Å": {"Se–O": 1.65, "Te–O": 1.87, "Bi–O": 2.21}, "neighbours": {"Bi": "7 O (3 at 2.21 to 2.22 and 4 at 2.53 to 2.93 Å) [1 more O at 3.26 Å]", "Te": "3 O (1 at 1.87, 1 at 1.90 and 1 at 1.91 Å) [TeO₃ trigonal pyramid]", "Se": "4 O at 1.65 Å [SeO₄ tetrahedron, angles 104 to 113°]", "O1": "1 Se at 1.65 Å and 1 Bi at 2.69 Å (Se–O–Bi 105°)", "O2": "1 Se at 1.65 Å and 2 Bi at 2.53 and 2.93 Å", "O3 and O4": "1 Te at 1.87 to 1.90 Å and 1 Bi at 2.21 to 2.22 Å (Te–O–Bi 124 to 135°)", "O5": "1 Te at 1.91 Å and 2 Bi at 2.22 and 2.60 Å"}, "lowest_mixture_of_other_formulas": [{"formula": "BiTeO4", "space_group": "Cc", "share_of_atoms": 0.533, "formation_energy_eV_per_atom": -1.229, "structure_is_from": "the Materials Project"}, {"formula": "Bi2(SeO3)3", "space_group": "P2_1/c", "share_of_atoms": 0.311, "formation_energy_eV_per_atom": -1.053, "structure_is_from": "the Materials Project"}, {"formula": "Te2O5", "space_group": "P2_1", "share_of_atoms": 0.156, "formation_energy_eV_per_atom": -1.001, "structure_is_from": "the Materials Project"}], "energy_above_that_mixture_meV_per_atom": 21}, "measured": ["Measured at 173 K: a = 15.894 Å, b = 7.484 Å, c = 8.099 Å and β = 112.50° (Lee et al., Inorganic Chemistry, 2013; COD 4334388). The relaxed volume is 4.9% larger. In the measured cell, the relaxed fractional coordinates put every atom within 0.13 Å of its measured place.", "Measured: density 6.807 g/cm³ (calculated from unit cell, X-ray).", "Measured: volume 14.83 Å³/atom (173 K, diffraction)."], "notes_on_the_results": {"notes": ["Through its 7 O, Bi shares edges with 1 Bi and 1 Se, and corners with 2 Bi, 4 Te and 1 Se. Through its 3 O, Te shares corners with 4 Bi. Through its 4 O, Se shares edges with 2 Bi, and corners with 2 Bi.", "The formation energy is relative to rhombohedral Bi, trigonal Te, trigonal Se and O₂ molecules.", "The relaxed crystal is itself among the listed phases, one from the Materials Project, and the Materials Project or the COD lists a sample in its space group.", "No moments survive from a start with parallel spins.", "The band gap is indirect, from Γ to a point near k = (1, 0.34, 0). The least direct gap lies at a point near k = (1, 0.34, 0). Here k is in the reciprocal axes of the conventional cell.", "Its band edges weren't searched for again with spin–orbit coupling, so its gap with that may be too wide.", "Without spin–orbit coupling, a wide gap in r²SCAN of an oxide of Bi is typically within about 10% of the measured edge of absorption."]}, "run_times": {"relaxation_and_ground_state": ["r²SCAN single point, 2 runs (30 atoms): 14 s (3×3×3 k-mesh, spin-polarised) and 15 s (100 k-points) on 16 vCPUs (AMD EPYC).", "r²SCAN single point (30 atoms, 16 k-points): 15 s on 4 vCPUs (AMD EPYC).", "r²SCAN relaxation (30 atoms, 3×3×3 k-mesh, 10 steps): 20 s on 16 vCPUs (AMD EPYC).", "r²SCAN single point with band energies, 2 runs (30 atoms, 3×3×3 k-mesh): 15 s (bands at 31 k-points) and 20 s (bands at 65 k-points) on 16 vCPUs (AMD EPYC).", "r²SCAN+SOC single point with band energies (30 atoms, 16 k-points, bands at 12 k-points): 28 s on 16 vCPUs (AMD EPYC).", "Together these used 31 vCPU-minutes."]}}